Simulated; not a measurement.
{"formula": "Sr2PdHfO6", "space_group": "P2_1/c", "property": "electronic permittivity and Born charges", "method": {"name": "HSE06 perturbation theory, with the ions held, on the structure from r²SCAN", "program": "dft", "known_error": "In our tests of HSE06 on 19 crystals without moments, the electronic permittivity was typically 2% from the measured one, and at worst 35% too low."}, "notes": ["The indices and the reflectance, at normal incidence, hold well below the gap and above the vibrations, and the polarisability is by Clausius and Mossotti's relation. A single permittivity is a mean over directions, and the single index and the reflectance follow from the mean electronic permittivity. The principal indices are listed lowest first, and the birefringence is their spread.", "Tensors have x along a and y in the plane of a and b, and a Born tensor is that of the atom at its site's listed position, with a row for each direction of the field. An element's sites are numbered in the structure's order.", "The structure's stability wasn't tested in HSE06.", "The values leave out spin–orbit coupling.", "The remaining notes are on the crystal's structure and ground state.", "In our tests on compounds of Rh, Ir, Pd, Pt or Au with oxygen or a halogen, the gap in r²SCAN was typically 30 to 50% narrower than HSE06's, which may itself be too wide."], "values": {"electronic_permittivity": 5.32, "refractive_index": 2.31, "principal_refractive_indices": [2.304, 2.307, 2.31], "birefringence": 0.006, "reflectance_below_the_gap": 0.156, "electronic_polarisability_Å3_per_formula_unit": 18.1, "electronic_permittivity_tensor": [[5.33, 0, 0], [0, 5.31, 0], [0, 0, 5.32]], "born_charges_e": [{"site": "Sr", "mean": 2.53, "tensor": [[2.56, 0.12, -0.05], [0.14, 2.51, -0.01], [0.04, -0.04, 2.51]]}, {"site": "Pd", "mean": 3.72, "tensor": [[3.76, 0.12, -0.21], [-0.09, 3.68, 0.01], [0.17, 0.02, 3.73]]}, {"site": "Hf", "mean": 7.0, "tensor": [[7.05, 0.49, 0.83], [-0.47, 6.95, -0.01], [-0.74, -0.1, 7.0]]}, {"site": "O1", "mean": -2.62, "tensor": [[-3.17, 1.57, -0.06], [1.75, -3.18, -0.01], [0.07, -0.08, -1.51]]}, {"site": "O2", "mean": -2.64, "tensor": [[-3.21, -1.71, -0.07], [-1.61, -3.18, -0.07], [0.1, 0.02, -1.52]]}, {"site": "O3", "mean": -2.63, "tensor": [[-1.59, -0.02, -0.13], [0.05, -1.47, -0.02], [0.07, 0.01, -4.83]]}]}, "structure": {"cell": {"a": 5.676, "b": 5.649, "c": 9.799, "beta": 125.29}, "sites": [["Sr", "4e", 0.2455, 0.0182, 0.749], ["Pd", "2a", 0, 0, 0], ["Hf", "2d", 0.5, 0, 0.5], ["O", "4e", 0.1927, 0.2285, 0.4714], ["O", "4e", 0.2412, 0.7218, 0.4706], ["O", "4e", 0.3019, 0.0061, 0.2463]], "relaxed_in": "r²SCAN", "starting_structure": "a guess, made by putting other elements into another crystal's structure, and relaxing or resizing it with learned potentials"}, "ground_state": {"method": "r²SCAN", "program": "dft", "energy_above_hull_meV_per_atom": 0, "magnetic_order": "none"}, "run_times": {"this_property": ["HSE06 single point (20 atoms, 24 k-points): 16 s on 16 vCPUs (AMD EPYC).", "HSE06 DFPT permittivity and Born charges with their ground state (20 atoms, 24 k-points, further k-points of its own for the field's response): 6.0 min on 16 vCPUs (AMD EPYC).", "Together these used 1.7 vCPU-hours."]}}